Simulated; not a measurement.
{"formula": "Zn2P2Se6", "space_group": "C2/m", "property": "one free layer's structure and bands, and the energy to peel it off the crystal", "method": {"name": "r²SCAN+rVV10, with HSE06 for the gap that is marked so", "program": "dft", "known_error": "In our tests its exfoliation energies lay within the wide scatter of measurements for three crystals and 35% under the one measurement for a fourth, the gaps of 11 monolayers were on average a fifth narrower than tunnelling spectra give on a substrate (which itself narrows them), and the ionisation energies of three dichalcogenides were within 0.15 eV of the usual values on a substrate, so that with the narrow gaps their affinities came out 0.4 to 0.6 eV too large, while wide-gap BN's ionisation energy was 1.5 eV too small. Those tests were all without HSE06."}, "notes": ["The layer's values leave out spin–orbit coupling.", "The shortest contact between the crystal's layers is Se–Se.", "The layer was relaxed with about 14 Å of vacuum between its images, keeping its symmetry, and wasn't tested for distortions or unstable vibrations. Its cell is converged to about 0.3% by its stress, with any steps made between relaxations in fixed cells.", "The space group and the ground state are the bulk crystal's, as are the sizes of the errors in the later notes, though their warnings about the method hold for the layer too.", "The remaining notes are on the crystal's structure and ground state.", "The gap in r²SCAN+rVV10 is typically 20 to 30% too narrow, by our tests."], "caution": "Some of these results are doubtful; see the notes after them.", "structure": {"free_layer": {"layer_group_in_its_standard_setting": "p-31m", "cell": {"a": 6.274, "b": 6.274, "gamma": 120.0}, "columns": ["element", "x", "y", "height_Å"], "atoms": [["Zn", 0.3333, 0.6667, 0.0], ["Zn", 0.6667, 0.3333, 0.0], ["P", 0.0, 0.0, -1.109], ["P", 0.0, 0.0, 1.109], ["Se", 0.0, 0.3375, -1.675], ["Se", 0.3375, 0.0, -1.675], ["Se", 0.6625, 0.6625, -1.675], ["Se", 0.0, 0.6625, 1.675], ["Se", 0.3375, 0.3375, 1.675], ["Se", 0.6625, 0.0, 1.675]], "relaxed_in": "r²SCAN+rVV10"}, "bulk_crystal": {"cell": {"a": 6.274, "b": 10.868, "c": 7.045, "beta": 106.91}, "sites": [["Zn", "4g", 0, 0.1673, 0], ["P", "4i", 0.4461, 0, 0.8353], ["Se", "4i", 0.2428, 0, 0.2477], ["Se", "8j", 0.25, 0.3311, 0.2487]], "relaxed_in": "r²SCAN+rVV10", "starting_structure": "a calculated one, made by putting other elements into a structure from the Materials Project or the Crystallography Open Database and relaxing it with the learned potential PET-OMat"}}, "values": {"exfoliation_energy_meV_per_Å2": 16.7, "exfoliation_energy_meV_per_atom": 57, "exfoliation_energy_from_a_better_stacking_meV_per_Å2": 17.1, "layer_band_gap_eV": 1.89, "layer_gap_is_direct": false, "layer_least_direct_gap_eV": 2.09, "layer_valence_top_at": "K", "layer_conduction_bottom_at": "Γ", "layer_band_gap_hse06_eV": 2.44, "layer_ionisation_energy_eV": 5.79, "layer_electron_affinity_eV": 3.9, "layer_magnetic_order": "none", "layer_thickness_between_outermost_nuclei_Å": 3.35, "layer_strain_when_freed_percent": 0.0, "layer_spacing_in_the_crystal_Å": 6.74, "shortest_contact_between_layers_Å": 3.96}, "ground_state": {"method": "r²SCAN+rVV10", "program": "dft", "energy_above_hull_meV_per_atom": 0, "magnetic_order": "none"}, "notes_on_the_results": {"notes": ["By an estimate from runs of rigid layers, the crystal would gain 0.4 meV/Å² by sliding its layers to another stacking.", "Where the edges lie is less sure than the gap, since other valleys may come close.", "In HSE06, by the DFT code, at the same positions and without spin–orbit coupling, the layer's gap is 2.44 eV, indirect by 0.24 eV. The crystal's gap in HSE06 is 2.17 eV."]}, "run_times": {"this_property": ["r²SCAN+rVV10 single point, 7 runs (10 atoms): from 7 s (16 k-points, cell with vacuum) to 21 s (4×4×4 k-mesh) on 4 vCPUs, summing to 81 s.", "r²SCAN+rVV10 relaxation in a fixed cell, 2 runs (10 atoms, 16 k-points, cell with vacuum): 9 s (3 steps) and 16 s (5 steps) on 4 vCPUs.", "r²SCAN+rVV10 single point (10 atoms, 16 k-points, cell with vacuum): 11 s on 4 vCPUs (AMD EPYC).", "r²SCAN+rVV10 single point with band energies, 2 runs (10 atoms, 16 k-points, cell with vacuum): 15 s (bands at 17 k-points) and 17 s (bands at 18 k-points) on 4 vCPUs (AMD EPYC).", "HSE06 single point with band energies (10 atoms, 32 k-points, bands at 4 k-points, cell with vacuum): 32 s on 32 vCPUs (AMD EPYC).", "HSE06 single point with band energies (10 atoms, 45 k-points, bands at 6 k-points): 22 s on 16 vCPUs (AMD EPYC).", "Together these used 33 vCPU-minutes."]}}